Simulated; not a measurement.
{"formula": "LaYRh2In4", "space_group": "Amm2", "property": "plasma frequency and Fermi velocity", "method": {"name": "r²SCAN", "program": "The DFT code and BoltzTraP2 26.3.1", "known_error": "In our tests on 28 metals, its plasma frequencies missed the measured ones by 13% in the median and were mostly too high, most of all in the magnets Fe and FeSn, at 1.7 and 2.6 times the measured."}, "notes": ["BoltzTraP2 interpolated the bands from 1400 irreducible k-points. The sums over the Fermi surface are at 300 K, without spin–orbit coupling. The plasma frequency is Drude's, unscreened. All electrons are taken to have one mean free path λ, which isn't calculated. Correlations that make electrons heavier are left out."], "values": {"plasma_frequency_eV": 3.66, "rms_fermi_velocity_1e5_m_per_s": 5.13, "resistivity_times_mean_free_path_1e-16_ohm_m2": 19.6, "lowest_plasma_frequency_eV": 3.48, "highest_plasma_frequency_eV": 3.88, "resistivity_times_mean_free_path_along_best_axis_1e-16_ohm_m2": 18.1, "resistivity_times_mean_free_path_along_worst_axis_1e-16_ohm_m2": 20.8}, "structure": {"cell": {"a": 7.996, "b": 4.447, "c": 10.103}, "sites": [["La", "2a", 0, 0, 0], ["Y", "2b", 0.5, 0, 0.1288], ["Rh", "2a", 0, 0, 0.2686], ["Rh", "2b", 0.5, 0, 0.8479], ["In", "4c", 0.2058, 0, 0.7094], ["In", "4c", 0.306, 0, 0.4149]], "relaxed_in": "r²SCAN", "starting_structure": "a calculated one from the Open Quantum Materials Database"}, "ground_state": {"method": "r²SCAN", "program": "dft", "energy_above_hull_meV_per_atom": 7, "magnetic_order": "none"}, "notes_on_the_results": {"notes": ["The plasma frequency is 3.88 eV along b, 3.59 along c and 3.48 along a, with a root mean square of 3.66. On their own k-mesh, these sums have 0.44 states per eV and atom at the Fermi level.", "The resistivity times λ is 18.1 × 10⁻¹⁶ Ω m² along b, 20.0 along c and 20.8 along a, with a harmonic mean of 19.6."]}, "run_times": {"this_property": ["r²SCAN single point with band energies (8 atoms, 240 k-points, bands at 90 k-points): 34 s on 4 vCPUs (AMD EPYC).", "r²SCAN single point with band energies, 6 runs (8 atoms, 240 k-points): from 16 s (bands at 228 k-points) to 47 s (bands at 1,400 k-points) on 16 vCPUs (AMD EPYC), summing to 2.6 min.", "BoltzTraP2, band interpolation and Boltzmann transport, 4 runs (8 atoms, 5 bands): from 2 s (228 irreducible k-points) to 9 s (1,400 irreducible k-points) on 4 vCPUs (AMD EPYC), summing to 18 s.", "Together these used 45 vCPU-minutes."]}}